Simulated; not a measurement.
{"formula": "VCr4Ga", "space_group": "C2/m", "property": "relaxed structure and formation energy", "method": {"name": "r²SCAN", "program": "dft", "known_error": "On magnetic metals in our tests, it missed measured formation enthalpies by 0.08 eV per atom and volumes by 2% on average. Its competing phases and elements may have used any of our builds. Put on one zero, their energies agreed within 0.13 meV per atom in nine of ten, but about one magnetic run in fifty ended in another state."}, "notes": ["A learned potential took the relaxation's first steps, and DFT finished it. No distortion of lower symmetry was looked for, except any that an order of spins or orbitals brings, so the crystal may be unstable against one.", "The hull is built from a list of measured and predicted phases of these elements, in the same method. Most of those were relaxed by a learned potential and then loosely by DFT, which in a few left the potential's cell as it was.", "In our tests the cohesive energies of 22 transition metals missed by 0.4 eV per atom on average, and a compound carries its elements' errors in proportion.", "The states at the Fermi level are averaged over about 0.1 eV.", "A label such as Cr1 counts that element's sites, in the structure's order.", "The formation energy is relative to bcc V, antiferromagnetic bcc Cr and α-Ga.", "Our list of phases has no other structure of this formula, so none was compared.", "r²SCAN puts the magnetic metals Cr, Fe and Co too low in energy beside many of their compounds, so one that has been made can seem unstable, most of all where that element is among its competing phases. In our tests, the formation energies of CoSb, Co₂P, Zr₂Co, HfCo₂, FeGe, FeSi and Cr₃Si lay about 0.1 to 0.2 eV per atom above measured ones, but those of Pt's alloys with Cr or Fe (CrPt₃, FePt, FePt₃ and Fe₃Pt) lay about as far below.", "r²SCAN can give a metal moments that are too large, or that the real one lacks, and can choose the wrong order.", "r²SCAN's large moments on Cr made several metals' volumes over 5% too large in our tests."], "values": {"formation_energy_eV_per_atom": -0.062, "energy_above_hull_meV_per_atom": 39, "cohesive_energy_eV_per_atom": 3.64, "band_gap_eV": 0.0, "states_at_fermi_level_per_eV_per_atom": 0.43, "unenhanced_sommerfeld_coefficient_mJ_per_K2_per_mol_of_atoms": 1.01, "density_g_per_cm3": 6.79, "volume_Å3_per_atom": 13.39, "magnetic_order": "antiferromagnetic", "kind_of_order_is_decided_in_this_method": true, "net_moment_μB_per_formula_unit": 0.0, "dimensions_of_bonding": 3, "is_polar": false, "nearest_neighbours_Å": {"Cr–Cr": 2.53, "V–Cr": 2.58, "Cr–Ga": 2.62}, "neighbours": {"V": "10 Cr (4 at 2.58, 4 at 2.61 and 2 at 2.98 Å), 2 Ga at 2.96 Å and 2 V at 3.02 Å", "Cr1": "9 Cr (4 at 2.54 to 2.56 and 5 at 2.89 to 3.08 Å), 2 V at 2.61 Å and 3 Ga (2 at 2.65 and 1 at 2.93 Å)", "Cr2": "9 Cr (4 at 2.53 to 2.54 and 5 at 2.89 to 3.08 Å), 3 V (2 at 2.58 and 1 at 2.98 Å) and 2 Ga at 2.62 Å", "Ga": "10 Cr (4 at 2.62, 4 at 2.65 and 2 at 2.93 Å), 2 V at 2.96 Å and 2 Ga at 3.02 Å"}, "lowest_mixture_of_other_formulas": [{"formula": "Cr", "share_of_atoms": 0.667}, {"formula": "VGa", "space_group": "P4/mmm", "share_of_atoms": 0.333, "formation_energy_eV_per_atom": -0.301, "structure_is_by_analogy": true}], "energy_above_that_mixture_meV_per_atom": 39}, "structure": {"cell": {"a": 9.458, "b": 3.022, "c": 5.914, "beta": 108.1}, "sites": [["V", "2a", 0, 0, 0], ["Cr", "4i", 0.3261, 0, 0.6689], ["Cr", "4i", 0.331, 0, 0.1597], ["Ga", "2c", 0, 0, 0.5]], "relaxed_in": "r²SCAN", "before_relaxation": {"source": "a calculated one from the Alexandria database", "space_group": "C2/m", "cell": {"a": 9.142, "b": 2.911, "c": 5.827, "beta": 107.77}, "sites": [["V", "2a", 0, 0, 0], ["Cr", "4i", 0.3184, 0, 0.6694], ["Cr", "4i", 0.3284, 0, 0.1602], ["Ga", "2c", 0, 0, 0.5]]}}, "run_times": {"relaxation_and_ground_state": ["The learned potential PET-OMat, first guess at the structure, which DFT may not use (6 atoms): 7 s on 4 vCPUs (AMD EPYC).", "r²SCAN single point, 8 runs (6 atoms): from 9 s (768 k-points, light settings) to 30 s (540 k-points, spin-polarised, light settings) on 4 vCPUs (AMD EPYC), summing to 2.3 min.", "r²SCAN single point, 33 runs (spin-polarised): from 8 s (12 atoms, 378 k-points, light settings) to 46 s (12 atoms, 288 k-points, light settings) on 16 vCPUs, summing to 11 min.", "r²SCAN relaxation, 5 runs: from 10 s (6 atoms, 540 k-points, 6 steps) to 29 s (6 atoms, 540 k-points, spin-polarised, 10 steps) on 16 vCPUs (AMD EPYC), summing to 1.9 min.", "r²SCAN single point, 3 runs (6 atoms, spin-polarised): from 3.0 min (540 k-points, light settings) to 3.2 min (576 k-points, light settings) on 4 vCPUs (AMD EPYC), summing to 9.3 min.", "r²SCAN single point, 3 runs (6 atoms, spin-polarised, light settings): from 91 s (784 k-points) to 96 s (756 k-points) on 16 vCPUs (AMD EPYC), summing to 4.7 min.", "r²SCAN single point with band energies (12 atoms, 540 k-points, bands at 382 k-points, spin-polarised): 30 s on 16 vCPUs (AMD EPYC).", "Together these used 5.5 vCPU-hours."]}}